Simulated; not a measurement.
{"title": "A matched pair for the selective deposition of Mo: MoO₂Cl₂, with BuNH₂ as the inhibitor, on TiN(100) and on Al₂O₃", "precursor": "MoO₂Cl₂ [dichlorodioxomolybdenum]", "inhibitor": "BuNH₂ [butylamine]", "co-reactant": "H₂ [hydrogen]", "series": ["Selective deposition: MoO₂Cl₂ [dichlorodioxomolybdenum], after each inhibitor, on two surfaces. The first is bare TiN(100), and the second is amorphous Al₂O₃ with 7.2 OH per nm²"], "method": "Plane-wave PAW DFT, on periodic slabs. Learned potentials quenched any glass and proposed the poses and paths, and r²SCAN+rVV10 refined the lowest, so it gives the structures, bond lengths and charges. The other functionals' energies are single points on those structures, with hybrids only where the slab has a gap. A lower pose or path may exist, and only a few sorts of first reaction were searched. On a layer those were up to three sorts at what is left of the surface, and one attack on the inhibitor.", "known_errors": "Such calculations failed our test of whether they predict a measured selectivity. A kinetic rule, which we fixed beforehand, turned their energies into a call of growth on one surface, on the other, or with no selectivity. It was right for 22 of 50 published cases (44%), where always saying “no selectivity” is right for 25. Of the 25 selective cases it got 6 and had 3 backwards, and it called 9 of the other 25 selective. Where all the functionals agreed it was right for 19 of 38. On 24 further cases it got 11, as does that same guess. This tests the slabs, the energies and that rule together, and says nothing of any one energy's accuracy. The simpler comparisons of rates that are given here weren't tested themselves, and neither they nor the methods' agreement should be read as a forecast of whether or where a film grows. Each surface is one small, ideal patch, which is taken to stay as it is. A rate is that of the most reactive site that was found, however scarce, so a face with few such sites can seem as reactive as one with many. Steps, grain boundaries, dirt, later reactions, the precursor's decomposition in the gas and the growth of nuclei are left out, so a ratio of first steps' rates isn't a film's selectivity. This method's transition states missed our check against measurements: r²SCAN+rVV10 put 18 of 19, mostly of small molecules on silicon and metals, lower against the gas than experiments do, and was off by 0.38 eV on average (76% of their mean size, or 3.7 decades in a rate at 250 °C), and rev-vdW-DF2 by 0.30 eV (59%). A second check judged r²SCAN+rVV10's mean errors by pass marks that we fixed beforehand. Its measurements are mostly of small molecules, and its desorptions mostly of weakly bound ones, near 200 K. The 55 free-energy barriers to desorption from metals were 22% off, mostly too high, which passes, but is no better than guessing one value for all (rev-vdW-DF2 was 30% off, mostly too low, and misses). Without Au and Ag r²SCAN+rVV10's error is 32%, which would miss. The 31 on bare oxides and graphite were 18% off, which passes (rev-vdW-DF2 was 29% off, and misses). The 20 prefactors of desorption were 1.5 decades off, mostly too high, which only just passes, but is no better than guessing one value for all. The 16 free-energy barriers to a first reaction on metals were 26% off, mostly too low, which misses (rev-vdW-DF2 was 26% off, mostly too low, and misses). The 14 free-energy barriers to a layer's decomposition on metals were 51% off, mostly too high, which misses, and is no better than guessing one value for all (rev-vdW-DF2 was 50% off, and misses). The worst was four times too high, in a perfect layer that left its fragments no free site, and 3 more layers gave no value. The 10 chances that a precursor reacts at a collision were 4.2 decades off, too high in 8, which misses, and is no better than guessing one value for all (rev-vdW-DF2 was 4.0 decades off, too high in 8, and misses). About half of those references are our estimates from the dose that saturates a face, whereas the calculation is for its best site. The 12 chances that H₂ or CH₄ reacts at a collision with a metal were 1.6 decades off, too high in 12, which passes (rev-vdW-DF2 was 1.0 decades off, too high in 10, and passes). The 43 full layers' densities were 27% off, which misses. On metals the outcome was right for 42 of 43 molecules that react on heating, and 18 of 27 that leave whole, which misses. Another 5 of its slowest cases hadn't ended. No rate was checked for a precursor of Mo, Ru or Hf, on a native oxide, or for any precursor on a layer. The Al₂O₃ slab isn't in its lowest form. The values here count from the slab as it was prepared, unless they say otherwise.", "definitions": "Energies are electronic ones, in eV, with no zero-point term. A binding energy, a top and a reaction energy count from the surface and the molecule apart, and are negative where they lie lower. A reaction's top is its highest saddle, or what stands in for one, and its products may lie higher still. Its barrier is that top above the whole molecule's bound state, as it's given. No barrier was searched between that state and the gas or a path's start, so the desorption barrier is taken as the binding's size. A reaction's values are those of the site where its path was followed, and its product may lie lower at another. A table of the fastest reaction's rates takes each method's own fastest at each temperature. But on a layer each reaction's way in from the gas was followed too, and gives the top where it's the harder step. A layer's loss counts from the intact layer, with any co-reactant apart. It's that of one of the better-held molecules, so a weaker one may go sooner, and the last ones later. A method that has no value for it is given r²SCAN+rVV10's in the fates. Those and the uptakes are a freshly dosed layer's, before any co-reactant. A star marks what is bound to the surface, and ·H a molecule or ligand that has taken up a hydrogen.", "rates": {"about": "Rates are by transition-state theory, from each named method's energies on r²SCAN+rVV10's structures, with a value for each temperature. The spread is the range of the methods' logarithms. rev-vdW-DF2 and optB88-vdW are close kin, so their agreement shows little. Gases are ideal, with their translation, rigid rotation, symmetry number and spin. Calculated vibrations are r²SCAN+rVV10's harmonic ones, of the whole molecule and of the surface's light atoms that it engages. A small imaginary one counts as real, and any under 50 cm⁻¹ is raised to that. Vibrations from the clean face are r²SCAN+rVV10's harmonic ones for the same sort of state without the inhibitor, so they leave out any entropy that crowding takes. Estimated vibrations come from a rule of ours, which turns a gas's rigid motions into soft vibrations and is fitted to calculated ones, so their prefactors are only typical ones. On 919 calculated states, most of them outside that fit, it misses the free energy's thermal part by 12% on average (about 13-fold in a rate at 280 °C), and by far more with bulky ligands, so it's shifted to match a like calculated state where there is one. Every site is taken to cover 0.2 nm², to match the calculated one, to ignore its neighbours and to trap each molecule that strikes it while it's empty. Desorption follows from that by detailed balance. “At once” marks a constant over kT/h, about 10¹³ s⁻¹, where this theory fails and no spread is given. A reaction's rate is how fast an unreacted site is converted for good, if that were its only reaction. A product can fall back until its by-product leaves, or until a further step uses it up, which is assumed to take a second. Only the time that a site spends unreacted is counted, unless a reaction's note says otherwise, so a rate can exceed that step's. A layer's group that leaves as a molecule counts as lost only once it's in the gas. An H atom that splits off an arriving molecule on a metal is assumed not to return. The rate includes the wait for a molecule, so it can't exceed the collisions, and methods that all reach that limit may still differ on the barrier. Tunnelling, other conformers and a weakly bound molecule's free gliding are left out, so the spread isn't the whole error. These are single steps on an ideal face, and not rates of growth.", "celsius": [250, 400, 550], "pressures_Pa": {"precursor": 10, "inhibitor": 100, "co-reactant": 100}}, "surfaces": {"TiN(100)": {"is": "bare TiN(100)", "work_function_eV": {"r²SCAN+rVV10": 2.79}}, "Al₂O₃": {"is": "amorphous Al₂O₃ with 7.2 OH per nm²", "note": "This is one patch of 1.1 nm² of one glass, whose sites differ from each other and from other patches'.", "slab's_band_edges_from_the_vacuum_eV": {"r²SCAN+rVV10": {"highest_filled": -6.72, "lowest_empty": -2.14}, "HSE06-D3(BJ)": {"highest_filled": -7.6, "lowest_empty": -1.92}}}}, "precursor_on_the_clean_surfaces": {"TiN(100)": {"cell": "1.16 nm², 104 atoms before the gas, 3×3 k-points and 540 eV", "whole_molecule": {"held_by": "2 bonds between its O and the face's Ti, 1 bond between its Mo and the face's N and 2 bonds between its Cl and the face's Ti", "shortest_distances_Å": {"its O to the face's Ti": 1.91, "its Mo to the face's N": 2.03, "its Cl to the face's Ti": 2.45}, "its_most_stretched_bond": "Mo–Cl, by 13%", "bader_charge_of_the_bound_molecule_e": -1.6, "binding_energy_eV": {"r²SCAN+rVV10": -4.87, "rev-vdW-DF2": -4.16, "optB88-vdW": -4.36, "spread": "0.71 eV (15%)"}, "vibrations": "calculated", "desorption": {"log10_prefactor_per_second_at_400_C": 18.5, "log10_rate_constant_per_second": {"r²SCAN+rVV10": [-27.1, -16.9, -10.5], "rev-vdW-DF2": [-20.3, -11.6, -6.1], "optB88-vdW": [-22.2, -13.1, -7.4], "spread": [6.8, 5.3, 4.4]}}}, "fastest_reaction_by_r²SCAN+rVV10_at_400_C": {"equation": "MoO₂Cl₂ → MoO₂Cl* + Cl*", "doubts": ["Some of these results are doubtful; see the notes after them."], "sort": "scission of its Mo–Cl bond", "lengths_at_its_top_Å": {"Mo–Cl, parting": 4.0}, "bader_charge_of_the_gas's_atoms_at_its_end_e": -1.69, "reaction_energy_eV": {"r²SCAN+rVV10": -4.26, "rev-vdW-DF2": -3.53, "optB88-vdW": -3.77, "spread": "0.73 eV (17%)"}, "vibrations": "calculated", "log10_prefactor_per_second_at_400_C": 12.6, "notes_on_the_results": {"doubts": ["By r²SCAN+rVV10 at 400 °C its product mostly falls back, so its rate rests on the assumed further step, and would be higher if that is quicker."]}}}, "Al₂O₃": "It isn't given here."}, "inhibitor_on_the_clean_surfaces": {"TiN(100)": {"cell": "1.16 nm², 104 atoms before the gas, 3×3 k-points and 510 eV", "whole_molecule": {"held_by": "1 bond between its N and the face's Ti", "bader_charge_of_the_bound_molecule_e": -0.01, "binding_energy_eV": {"r²SCAN+rVV10": -1.34, "rev-vdW-DF2": -1.19, "optB88-vdW": -1.32, "spread": "0.15 eV (11%)"}, "vibrations": "calculated", "desorption": {"log10_prefactor_per_second_at_400_C": 17.7, "log10_rate_constant_per_second": {"r²SCAN+rVV10": [6.0, 8.7, 10.3], "rev-vdW-DF2": [7.5, 9.8, 11.2], "optB88-vdW": [6.2, 8.8, 10.4], "spread": [1.5, 1.1, 0.9]}}}, "fastest_reaction_by_r²SCAN+rVV10_at_400_C": {"equation": "BuNH₂ → C₄H₁₀N* + H*, by N–H scission, with the H going to the face's N", "doubts": ["Some of these results are doubtful; see the notes after them."], "sort": "scission of its N–H bond at the face's N", "lengths_at_its_top_Å": {"N–H, parting": 1.48, "H–N, forming": 1.18}, "bader_charge_of_the_gas's_atoms_at_its_end_e": -0.21, "reaction_energy_eV": {"r²SCAN+rVV10": -0.37, "rev-vdW-DF2": -0.17, "optB88-vdW": -0.3, "spread": "0.20 eV (54%)"}, "vibrations": "calculated", "log10_prefactor_per_second_at_400_C": 12.8, "notes_on_the_results": {"doubts": ["By r²SCAN+rVV10 at 400 °C its H could return within a second, so its rate holds only if that H is carried off."]}}, "other_reactions": [{"equation": "BuNH₂ → C₄H₁₀N* + H*, by C–H scission, with the H going to the face's N", "r²SCAN+rVV10": {"reaction_energy_eV": -0.07}, "notes_on_the_results": {"doubts": ["At 400 °C its product mostly falls back."]}}, {"equation": "BuNH₂ → C₄H₁₀N* + H*, by C–H scission, on the face's metal atoms", "r²SCAN+rVV10": {"reaction_energy_eV": -0.72}}]}, "Al₂O₃": {"whole_molecule": {"held_by": "1 bond between its N and the face's Al", "shortest_distances_Å": {"its N to the face's Al": 2.06}, "bader_charge_of_the_bound_molecule_e": 0.03, "binding_energy_eV": {"r²SCAN+rVV10": -1.68, "rev-vdW-DF2": -1.57, "optB88-vdW": -1.78, "HSE06-D3(BJ)": -1.69, "ωB97M-V": -1.73, "spread": "0.21 eV (12%)"}, "vibrations": "calculated", "desorption": {"log10_prefactor_per_second_at_400_C": 18.1, "log10_rate_constant_per_second": {"r²SCAN+rVV10": [3.5, 6.8, 8.8], "rev-vdW-DF2": [4.5, 7.5, 9.4], "optB88-vdW": [2.5, 6.0, 8.1], "HSE06-D3(BJ)": [6.7, 8.8], "ωB97M-V": [2.9, 6.3, 8.5]}}}, "fastest_reaction_by_r²SCAN+rVV10_at_400_C": {"equation": "OH* + BuNH₂ → C₄H₁₀N* + H₂O", "sort": "condensation of its N–H with the face's O–H group", "lengths_at_its_top_Å": {"N–H, parting": 1.43, "H–O, forming": 1.13, "Al–N, forming": 1.92}, "reaction_energy_with_the_by_product_in_the_gas_eV": {"r²SCAN+rVV10": 0.5, "rev-vdW-DF2": 0.47, "optB88-vdW": 0.35, "HSE06-D3(BJ)": 0.39, "ωB97M-V": 0.41, "spread": "0.15 eV (30%)"}, "the_same_with_the_product_settled_to_a_lower_form_which_the_rates_do_not_use_eV": {"r²SCAN+rVV10": 0.32, "rev-vdW-DF2": 0.32, "optB88-vdW": 0.19, "HSE06-D3(BJ)": 0.21, "ωB97M-V": 0.23, "spread": "0.13 eV (41%)"}, "desorption_barrier_of_the_by_product_eV": {"r²SCAN+rVV10": 0.81, "rev-vdW-DF2": 0.76, "optB88-vdW": 0.77, "HSE06-D3(BJ)": 0.75, "ωB97M-V": 0.71, "spread": "0.10 eV (12%)"}, "vibrations": "calculated", "log10_prefactor_per_second_at_400_C": 12.9}, "other_reactions": [{"equation": "BuNH₂ → C₄H₁₀N* + H*, by N–H scission", "r²SCAN+rVV10": {"reaction_energy_eV": -0.3}, "notes_on_the_results": {"doubts": ["At 400 °C its product mostly falls back."]}}]}}, "inhibitor_layers": {"TiN(100)": {"form": "a layer of C₄H₁₀N from BuNH₂, held by N–Ti bonds (BuNH₂ → C₄H₁₀N* + ½ H₂)", "doubts": ["Some of these results are doubtful; see the notes after them."], "molecules_in_the_cell": 10, "molecules_per_nm2": 5.6, "height_Å": 7.4, "bonds_to_the_face": {"N–Ti": {"for_each_molecule": 1.0, "mean_Å": 1.93}}, "share_of_the_face_hidden_from_above": 1.0, "widest_opening_from_above_Å": 0.0, "widest_opening_with_one_missing_Å": 2.0, "energy_of_adding_the_first_eV": {"r²SCAN+rVV10": -0.93, "rev-vdW-DF2": -0.72, "optB88-vdW": -0.91, "spread": "0.21 eV (23%)"}, "loss_by_heat": {"equation": "C₄H₁₀N* → C₄H₉N + H*", "note": "In r²SCAN+rVV10 its top is crossed far faster than this, and the rate is set by the escape of what leaves.", "reaction_energy_with_the_by_product_adsorbed_eV": {"r²SCAN+rVV10": 1.16, "rev-vdW-DF2": 1.04, "optB88-vdW": 1.07, "spread": "0.12 eV (10%)"}, "reaction_energy_with_the_by_product_in_the_gas_eV": {"r²SCAN+rVV10": 2.5, "optB88-vdW": 2.46}, "vibrations": "calculated", "log10_rate_per_molecule_per_second": {"r²SCAN+rVV10": [4.5], "rev-vdW-DF2": [-0.6, 3.7, 6.2], "optB88-vdW": [-3.1, 4.7]}}, "loss_by_H₂": {"equation": "C₄H₁₀N* + H₂ → BuNH₂ + H* (one of its paths)", "reaction_energy_with_the_by_product_in_the_gas_eV": {"r²SCAN+rVV10": 1.28, "rev-vdW-DF2": 1.15, "optB88-vdW": 1.44, "spread": "0.29 eV (23%)"}, "vibrations": "calculated"}, "notes_on_the_results": {"doubts": ["The program warned of the cell with 11 molecules (density in vacuum)."]}}, "Al₂O₃": {"form": "a layer of C₄H₁₀N from BuNH₂, held by N–Al bonds, in place of some of the face's OH (BuNH₂ + OH* → C₄H₁₀N* + H₂O)", "doubts": ["Some of these results are doubtful; see the notes after them."], "molecules_in_the_cell": 4, "molecules_per_nm2": 3.6, "height_Å": 3.7, "bonds_to_the_face": {"N–Al": {"for_each_molecule": 1.5, "mean_Å": 2.03}}, "hydrogen_bonds": {"its N–H to the face's O": {"for_each_molecule": 0.8, "mean_Å": 2.04}}, "share_of_the_face_hidden_from_above": 0.91, "widest_opening_from_above_Å": 1.8, "widest_opening_with_one_missing_Å": 3.9, "face's_protons_left_in_the_cell": {"O–H": 2}, "energy_of_adding_the_first_eV": {"r²SCAN+rVV10": 0.06, "rev-vdW-DF2": 0.01, "optB88-vdW": -0.12, "HSE06-D3(BJ)": -0.05, "ωB97M-V": -0.02, "spread": "0.18 eV"}, "loss_by_heat": {"equation": "BuNH₂* → BuNH₂", "doubts": ["Some of these results are doubtful; see the notes after them."], "reaction_energy_with_the_by_product_in_the_gas_eV": {"r²SCAN+rVV10": 1.09, "rev-vdW-DF2": 0.9, "optB88-vdW": 1.17, "HSE06-D3(BJ)": 1.1, "ωB97M-V": 1.15, "spread": "0.27 eV (25%)"}, "vibrations": "calculated", "log10_rate_per_molecule_per_second": {"r²SCAN+rVV10": [6.2, 8.5, 9.9], "rev-vdW-DF2": [8.0, 9.8, 11.0], "optB88-vdW": [5.8, 8.2, 9.7], "HSE06-D3(BJ)": [6.4, 8.6, 10.0], "ωB97M-V": [5.7, 8.1, 9.6]}, "notes_on_the_results": {"doubts": ["Its energy rises all the way to its products, with no transition state.", "The layer is crowded, in that its weakest molecule gains 0.3 eV less than a lone one in r²SCAN+rVV10. Any one molecule's loss can relieve that, so a fast loss may only thin the layer."]}}, "notes_on_the_results": {"doubts": ["At 200 °C, with the inhibitor at 100 Pa and what it gives off at 0.1 Pa, this layer's free energy is about 0.3 eV a cell above that of a layer of 2 molecules, by r²SCAN+rVV10 and a lone molecule's thermal terms. So it would fill only with more of the inhibitor, or less of that gas.", "A proton moved as the first molecule relaxed, so that its energy is that of C₄H₁₁N, and not quite its equation's."]}}}, "precursor_on_a_full_layer": {"TiN(100)": {"note": "These take the layer as given, though r²SCAN+rVV10 doesn't show it to stay at 400 or 550 °C.", "cell": "1.78 nm², with 310 atoms in the slab and its layer, 2×2 k-points and a cutoff of 540 eV", "whole_molecule": {"held_by": "no bond or hydrogen bond, going by distances", "shortest_distances_Å": {"its Mo to an inhibitor's H": 2.87}, "height_of_its_Mo_above_the_undisturbed_layer's_highest_heavy_atom_Å": 3.0, "bader_charge_of_the_bound_molecule_e": -0.38, "binding_energy_eV": {"r²SCAN+rVV10": -0.65, "rev-vdW-DF2": -0.55, "optB88-vdW": -0.71, "spread": "0.16 eV (25%)"}, "vibrations": "estimated", "desorption": {"log10_prefactor_per_second_at_400_C": 16.4, "log10_rate_constant_per_second": {"r²SCAN+rVV10": [11.5, 12.6, "at once"], "rev-vdW-DF2": [12.5, "at once", "at once"], "optB88-vdW": [11.0, 12.2, 13.0], "spread": [1.5, null, null]}}}, "notes_on_the_results": {"doubts": ["The whole precursor binds more strongly once it has entered between the inhibitors, which is listed as a reaction."]}}, "Al₂O₃": {"note": "These take the layer as given, though r²SCAN+rVV10 doesn't show it to stay at 250 or 400 or 550 °C.", "whole_molecule": {"held_by": "bonding of its Mo to the face's O and hydrogen bonding of its Cl to the face's H", "shortest_distances_Å": {"its Cl to the face's H": 2.33, "its Mo to the face's O": 2.19}, "bader_charge_of_the_bound_molecule_e": -0.13, "binding_energy_eV": {"r²SCAN+rVV10": -0.97, "rev-vdW-DF2": -0.77, "optB88-vdW": -0.98, "HSE06-D3(BJ)": -1.12, "ωB97M-V": -1.02, "spread": "0.35 eV (36%)"}, "vibrations": "estimated", "desorption": {"log10_prefactor_per_second_at_400_C": 17.8, "log10_rate_constant_per_second": {"r²SCAN+rVV10": [8.4, 10.5, 11.8], "rev-vdW-DF2": [10.4, 12.1, 13.1], "optB88-vdW": [8.3, 10.5, 11.8], "HSE06-D3(BJ)": [7.0, 9.4, 10.9], "ωB97M-V": [7.9, 10.1, 11.5]}}}}}, "precursor_on_a_layer_with_one_molecule_missing": {"TiN(100)": {"note": "These take the layer as given, though r²SCAN+rVV10 doesn't show it to stay at 400 or 550 °C.", "cell": "1.78 nm², with 295 atoms in the slab and its layer, 2×2 k-points and a cutoff of 540 eV", "not_searched": ["The products of scission of its Mo–Cl bond didn't keep their bonds as DFT relaxed them."], "whole_molecule": {"held_by": "bonding of its O to the face's Ti, bonding of its Mo to the face's N, bonding of its Mo to an inhibitor's N, bonding of its Cl to the face's Ti, hydrogen bonding of its Cl to an inhibitor's H and hydrogen bonding of its O to an inhibitor's H", "shortest_distances_Å": {"its Mo to the face's N": 2.09, "its O to the face's Ti": 1.81}, "height_of_its_Mo_above_the_undisturbed_layer's_highest_heavy_atom_Å": -4.6, "bader_charge_of_the_bound_molecule_e": -1.42, "binding_energy_eV": {"r²SCAN+rVV10": -4.92, "rev-vdW-DF2": -4.22, "optB88-vdW": -4.48, "spread": "0.70 eV (14%)"}, "vibrations": "estimated", "desorption": {"log10_prefactor_per_second_at_400_C": 19.1, "log10_rate_constant_per_second": {"r²SCAN+rVV10": [-27.7, -17.2, -10.6], "rev-vdW-DF2": [-20.9, -12.0, -6.3], "optB88-vdW": [-23.4, -13.9, -7.9], "spread": [6.8, 5.2, 4.3]}}}, "fastest_reaction_by_r²SCAN+rVV10_at_400_C": {"equation": "[C₄H₁₀N]* + MoO₂Cl₂ → Cl* + [C₄H₁₀N]MoO₂Cl, where the inhibitor's group is in square brackets", "doubts": ["Some of these results are doubtful; see the notes after them."], "sort": "an attack at the N that anchors the inhibitor, with a ligand going to the face's Ti", "reaction_energy_with_the_by_product_in_the_gas_eV": {"r²SCAN+rVV10": -0.81, "rev-vdW-DF2": -0.81, "optB88-vdW": -0.67, "spread": "0.14 eV (17%)"}, "vibrations": "estimated", "notes_on_the_results": {"doubts": ["Its energy rises all the way to its products, with no transition state.", "The surface without what leaves was built afresh from the undisturbed layer, which gave a lower form than the search's own. No path to that form was searched.", "In that form its ligand is on a like atom near the one that its path reached."]}}}, "Al₂O₃": {"note": "These take the layer as given, though r²SCAN+rVV10 doesn't show it to stay at 250 or 400 or 550 °C.", "doubts": ["Some of these results are doubtful; see the notes after them."], "whole_molecule": {"held_by": "bonding of its O to the face's Al, bonding of its Mo to the face's O and hydrogen bonding of its Cl to the face's H", "shortest_distances_Å": {"its Mo to the face's O": 2.17, "its O to the face's Al": 1.99}, "height_of_its_Mo_above_the_undisturbed_layer's_highest_heavy_atom_Å": -2.4, "bader_charge_of_the_bound_molecule_e": -0.24, "binding_energy_eV": {"r²SCAN+rVV10": -1.35, "rev-vdW-DF2": -1.06, "optB88-vdW": -1.24, "HSE06-D3(BJ)": -1.33, "ωB97M-V": -1.31, "spread": "0.29 eV (21%)"}, "vibrations": "estimated", "desorption": {"log10_prefactor_per_second_at_400_C": 17.9, "log10_rate_constant_per_second": {"r²SCAN+rVV10": [4.9, 7.8, 9.7], "rev-vdW-DF2": [7.7, 10.0, 11.5], "optB88-vdW": [6.0, 8.7, 10.3], "HSE06-D3(BJ)": [5.1, 8.0, 9.8], "ωB97M-V": [5.3, 8.1, 9.9], "spread": [1.8]}}}, "other_reactions": [{"equation": "[C₄H₁₀N]* + MoO₂Cl₂ → Cl* + [C₄H₁₀N]MoO₂Cl*, where the inhibitor's group is in square brackets", "doubts": ["Some of these results are doubtful; see the notes after them."], "r²SCAN+rVV10": {"reaction_energy_eV": -1.78}, "notes_on_the_results": {"doubts": ["Its saddle wasn't followed down to the reactants and the products.", "Other bonds changed too, or an inhibitor was pushed up, and the energies include that."]}}], "notes_on_the_results": {"doubts": ["D3's coefficients for Mo switch near these structures, by a step of about 0.10 eV for each such atom, so HSE06-D3(BJ)'s values are less sure."]}}}, "run_times": {"about": "Measured hours of all the calculations that this pair draws on, most of which other records share. A card is a GPU.", "programs": ["dft", "dft", "PET-MAD-S 1.6.0", "simple-dftd3 1.7"], "r²SCAN+rVV10": {"core_hours": 2752.97}, "rev-vdW-DF2": {"core_hours": 316.67}, "optB88-vdW": {"core_hours": 258.57}, "HSE06-D3(BJ)": {"core_hours": 32.46, "card_hours": 0.07}, "ωB97M-V": {"core_hours": 66.84, "card_hours": 0.12}, "searches, and other runs": {"core_hours": 1079.32, "card_hours": 0.34}}}